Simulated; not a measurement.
{"molecule": "PMe2Ph", "what": "How dimethyl(phenyl)phosphine ionises, takes up an electron and breaks into ions, in the gas", "formula": "C8H11P", "ligands": {"Me": "methyl", "Ph": "phenyl"}, "about": "Each species is calculated as one molecule in vacuum, in its lowest form found. Molecules are chosen to fill series, and some have never been made.", "series": ["The ions of MMe2Ph, in the gas", "The ions of PPhX2, in the gas", "The ions of PMe2X, in the gas", "Ions by the loss of Me from MMe2Ph, in the gas", "Ions by the loss of X from PPhX2, in the gas", "Ions by the loss of Me from PMe2X, in the gas", "Ions by the loss of Ph from MMe2Ph, in the gas", "Ions by the loss of Ph from PPhX2, in the gas", "Ions by the loss of X from PMe2X, in the gas"], "method": {"program": "PySCF 2.15.1, with density fitting. Our own code converges most of its orbitals, by direct minimisation, moves the atoms, and does some of its sums in a faster order.", "structures": "Relaxed in ωB97X-D3(BJ) and def2-TZVP (def2-SVP on C and H past 12 atoms), with core potentials beyond Kr, and with diffuse s and p functions for an anion. Differences of its forces gave the harmonic vibrations. Hirshfeld's charges and spins rest on spherical, spin-restricted Hartree–Fock atoms in their ground configurations, with fractional fillings.", "search": "A neutral's shapes, conformers and spins were searched with the learned potential OrbMol-v2, and then with DFT. Each ion was relaxed in its likely spins, first in def2-SVP, from the neutral's structure, from forms that the potential proposed and, with up to 8 atoms, from stretched and bent ones. It's the lowest form that any start reached, even if its bonds changed. Other isomers weren't searched for, and may lie lower.", "energies": "Differences of single points on those structures, with all electrons and scalar relativity (X2C), in x2c-TZVPPall with diffuse s, p and d functions (on H, x2c-TZVPall with a diffuse s). Each electronic state is the lowest found in ωB97X-D3(BJ), and the other methods start from it. Open shells are unrestricted, and so is a singlet where that was found to lower it. The main method is ωB97M-V, whose VV10 term is added after convergence, and B2GP-PLYP is a double hybrid. Each species has the spin that is lowest in ωB97M-V, unless all three other functionals put another lower. PBE0, and r²SCAN more so, tend to spread a hole or an extra electron too widely, which makes such ions too stable. An anion counts only if it holds its electron, in ωB97M-V and at its own structure, since the energy of one that doesn't depends on the basis.", "CCSD(T)": "On BHandHLYP's determinant of the same state, in x2c-QZVPPall with diffuse s to f functions (on H, x2c-TZVPPall with diffuse s and p). The empty orbitals are cut to the natural ones with fillings over about 10⁻⁴, and MP2 adds the rest. The valence is correlated, with the outer core of groups 1 to 12 and the filled d shell of groups 13 and 14. It isn't extrapolated to a complete basis.", "shared_terms": "Every method's value includes the same spin–orbit shift, from two-component X2C with Boettger's screening, in a split-valence basis, with 30% exact and 70% non-collinear Slater exchange, whose spin part is scaled where a transition metal's spin would otherwise change. In tests that scaling itself lowered a state by up to 0.14 eV (2% of an ionisation energy), and which states had it isn't recorded. The shift can also miss much of a degenerate level's lowering, which matters most in small radicals of heavy metals. Adiabatic values and thresholds are for 0 K, with the same unscaled zero-point energies. Vertical ones have none. An affinity is positive where the anion lies below the neutral.", "neutrals_whose_search_was_refined_in_PBE0-D3(BJ)_in_dft": ["PMe2Ph", "CH3", "PMe2", "Ph"]}, "checks_against_measurements": ["On 58 measured vertical ionisation energies of main-group molecules (all closed-shell, and mostly halides, hydrides and organics), ωB97M-V is off by a mean of 0.14 eV (1.3%), which passes the limit of 3% that was set beforehand, as do its trends. It had no case like this one, so this counts as unchecked.", "On 34 measured adiabatic ionisation energies of main-group molecules (mostly small hydrides, halides and alkyls, and none of Ga, In, Sn or Zn), ωB97M-V is off by a mean of 0.16 eV (1.6%), which passes the limit of 3% that was set beforehand, as do its trends. It had no case like this one, so this counts as unchecked.", "On 16 measured thresholds of dissociative ionisation (of halomethanes, three hydrides and three carbonyls), ωB97M-V is off by a mean of 0.25 eV (2.1%), which passes the limit of 3% that was set beforehand, as do its trends. It had no case like this one, so this counts as unchecked.", "Vertical affinities and the other thresholds have no check of their own."], "check_of_the_search": "120 of these molecules, of up to 25 atoms, were drawn at random and calculated again from other starts, with twice the search. Of 63 main-group ones, 59 kept their ionisation energies and adiabatic affinity within 0.05 eV (about 0.5% of an ionisation energy), and in 1 a value changed by over 0.2 eV or only one search found the ion. Of 57 with a transition metal, 54 kept their ionisation energies and adiabatic affinity within 0.05 eV (about 0.5% of an ionisation energy), and in none a value changed by over 0.2 eV or only one search found the ion.", "check_in_a_second_code": "Psi4 1.11 repeated ωB97M-V's single points for 56 small molecules drawn at random, from its own first guess and with no search for the electronic state. Of 99 adiabatic ionisation energies and affinities, 88 agree within 0.02 eV (about 0.2% of an ionisation energy, or 1% of an affinity), and 9 differ by over 0.1 eV. In 8 of those Psi4's total energies are the higher, as they would be if it stopped in a higher state. The median difference is 0.3 meV. ", "ionisation": {"vertical_ionisation_energy": {"eV": {"ωB97M-V": 8.14, "PBE0-D3(BJ)": 7.91, "r²SCAN-D4": 7.81, "B2GP-PLYP-D3(BJ)": 8.06, "CCSD(T)": 8.21}, "agreement": "They agree on its sign, and span 0.40 eV (5% of ωB97M-V's).", "of_which_eV": {"spin–orbit": 0.0}}, "adiabatic_ionisation_energy": {"eV": {"ωB97M-V": 7.46, "PBE0-D3(BJ)": 7.23, "r²SCAN-D4": 7.16, "B2GP-PLYP-D3(BJ)": 7.4, "CCSD(T)": 7.52}, "agreement": "They agree on its sign, and span 0.36 eV (5% of ωB97M-V's).", "of_which_eV": {"zero-point": -0.01, "spin–orbit": 0.0}}, "the_ion's_relaxation_from_the_neutral's_structure_in_ωB97M-V_eV": -0.67, "the_orbital_that_is_emptied_in_ωB97M-V": {"percent_on": {"P 3p": 47, "C 2p": 36, "P 3s": 10, "H 1s": 5}, "rms_radius_Å": 2.2, "without_that_electron_it_is_a": "doublet"}}, "attachment": {"notes": ["At the neutral's structure, PMe2Ph⁻ isn't bound in these calculations, so no vertical affinity is given.", "No form of PMe2Ph⁻ was found that holds its electron and lies less than 1 eV above PMe2Ph, in ωB97X-D3(BJ) and without zero-point energy."]}, "breaking": {"a_threshold_is": "The least energy that an electron has to bring, for two parts at rest in their lowest forms. An ion can appear later than that, since no barrier or rate of breaking is calculated, and attachment happens only at the molecule's resonances, which aren't calculated either. A negative threshold means that the step gives out energy. To break a bond into neutrals or an ion pair, an electron usually has to excite the molecule first, which can take several eV more than the energy given. Only the breaks that are listed were calculated, and another, such as one within a ligand or the loss of H2 or HX, may need less.", "breaks": [{"parts": [{"species": "PMePh", "name": "methyl(phenyl)phosphorus", "spins": {"PMePh": "doublet", "PMePh⁺": "singlet", "PMePh⁻": "singlet"}, "in_ωB97M-V_eV": {"adiabatic ionisation energy": 7.12, "adiabatic electron affinity": 1.22}}, {"species": "CH3", "name": "methyl radical", "spins": {"CH3": "doublet", "CH3⁺": "singlet", "CH3⁻": "singlet"}, "in_ωB97M-V_eV": {"adiabatic ionisation energy": 9.74, "adiabatic electron affinity": 0.05}}], "thresholds": [{"bond dissociation energy at 0 K": "PMe2Ph → PMePh + CH3", "eV": {"ωB97M-V": 2.99, "PBE0-D3(BJ)": 2.85, "r²SCAN-D4": 2.64, "B2GP-PLYP-D3(BJ)": 2.94, "CCSD(T)": 2.95}, "agreement": "They agree on its sign, and span 0.35 eV (12% of ωB97M-V's).", "of_which_eV": {"zero-point": -0.25, "spin–orbit": 0.0}}, {"dissociative ionisation": "e⁻ + PMe2Ph → PMePh⁺ + CH3 + 2 e⁻", "eV": {"ωB97M-V": 10.11, "PBE0-D3(BJ)": 10.09, "r²SCAN-D4": 9.92, "B2GP-PLYP-D3(BJ)": 10.01, "CCSD(T)": 10.18}, "agreement": "They agree on its sign, and span 0.26 eV (3% of ωB97M-V's).", "of_which_eV": {"zero-point": -0.25, "spin–orbit": 0.0}, "dissociation_energy_of_PMe2Ph⁺_into_these_in_ωB97M-V_eV": 2.65}, {"dissociative ionisation": "e⁻ + PMe2Ph → PMePh + CH3⁺ + 2 e⁻", "eV": {"ωB97M-V": 12.73, "PBE0-D3(BJ)": 12.85, "r²SCAN-D4": 12.79, "B2GP-PLYP-D3(BJ)": 12.72, "CCSD(T)": 12.76}, "agreement": "They agree on its sign, and span 0.13 eV (1% of ωB97M-V's).", "of_which_eV": {"zero-point": -0.21, "spin–orbit": 0.0}, "dissociation_energy_of_PMe2Ph⁺_into_these_in_ωB97M-V_eV": 5.26}, {"dissociative attachment": "e⁻ + PMe2Ph → PMePh⁻ + CH3", "eV": {"ωB97M-V": 1.77, "PBE0-D3(BJ)": 1.66, "r²SCAN-D4": 1.41, "B2GP-PLYP-D3(BJ)": 1.66, "CCSD(T)": 1.66}, "agreement": "They agree on its sign, and span 0.36 eV (20% of ωB97M-V's).", "of_which_eV": {"zero-point": -0.3, "spin–orbit": 0.0}}, {"dissociative attachment": "e⁻ + PMe2Ph → PMePh + CH3⁻", "eV": {"ωB97M-V": 2.94, "PBE0-D3(BJ)": 2.93, "r²SCAN-D4": 2.77, "B2GP-PLYP-D3(BJ)": 2.99, "CCSD(T)": 2.9}, "agreement": "They agree on its sign, and span 0.22 eV (7% of ωB97M-V's).", "of_which_eV": {"zero-point": -0.28, "spin–orbit": 0.0}}, {"ion pair": "e⁻ + PMe2Ph → PMePh⁺ + CH3⁻ + e⁻", "eV": {"ωB97M-V": 10.06, "PBE0-D3(BJ)": 10.17, "r²SCAN-D4": 10.05, "B2GP-PLYP-D3(BJ)": 10.06, "CCSD(T)": 10.13}, "agreement": "They agree on its sign, and span 0.12 eV (1% of ωB97M-V's).", "of_which_eV": {"zero-point": -0.28, "spin–orbit": 0.0}}]}, {"parts": [{"species": "PMe2", "name": "dimethylphosphorus", "spins": {"PMe2": "doublet", "PMe2⁺": "singlet", "PMe2⁻": "singlet"}, "in_ωB97M-V_eV": {"adiabatic ionisation energy": 7.76, "adiabatic electron affinity": 0.6}}, {"species": "Ph", "name": "phenyl radical", "spins": {"Ph": "doublet", "Ph⁺": "singlet", "Ph⁻": "singlet"}, "in_ωB97M-V_eV": {"adiabatic ionisation energy": 8.08, "adiabatic electron affinity": 1.12}}], "thresholds": [{"bond dissociation energy at 0 K": "PMe2Ph → PMe2 + Ph", "eV": {"ωB97M-V": 3.61, "PBE0-D3(BJ)": 3.46, "r²SCAN-D4": 3.27, "B2GP-PLYP-D3(BJ)": 3.59, "CCSD(T)": 3.62}, "agreement": "They agree on its sign, and span 0.35 eV (10% of ωB97M-V's).", "of_which_eV": {"zero-point": -0.17, "spin–orbit": 0.0}}, {"dissociative ionisation": "e⁻ + PMe2Ph → PMe2⁺ + Ph + 2 e⁻", "eV": {"ωB97M-V": 11.38, "PBE0-D3(BJ)": 11.44, "r²SCAN-D4": 11.31, "B2GP-PLYP-D3(BJ)": 11.51, "CCSD(T)": 11.57}, "agreement": "They agree on its sign, and span 0.26 eV (2% of ωB97M-V's).", "of_which_eV": {"zero-point": -0.21, "spin–orbit": 0.0}, "dissociation_energy_of_PMe2Ph⁺_into_these_in_ωB97M-V_eV": 3.92}, {"dissociative ionisation": "e⁻ + PMe2Ph → PMe2 + Ph⁺ + 2 e⁻", "eV": {"ωB97M-V": 11.69, "PBE0-D3(BJ)": 11.71, "r²SCAN-D4": 11.51, "B2GP-PLYP-D3(BJ)": 11.75, "CCSD(T)": 11.86}, "agreement": "They agree on its sign, and span 0.35 eV (3% of ωB97M-V's).", "of_which_eV": {"zero-point": -0.22, "spin–orbit": 0.0}, "dissociation_energy_of_PMe2Ph⁺_into_these_in_ωB97M-V_eV": 4.23}, {"dissociative attachment": "e⁻ + PMe2Ph → PMe2⁻ + Ph", "eV": {"ωB97M-V": 3.01, "PBE0-D3(BJ)": 2.99, "r²SCAN-D4": 2.82, "B2GP-PLYP-D3(BJ)": 3.08, "CCSD(T)": 2.99}, "agreement": "They agree on its sign, and span 0.26 eV (9% of ωB97M-V's).", "of_which_eV": {"zero-point": -0.2, "spin–orbit": 0.0}}, {"dissociative attachment": "e⁻ + PMe2Ph → PMe2 + Ph⁻", "eV": {"ωB97M-V": 2.49, "PBE0-D3(BJ)": 2.55, "r²SCAN-D4": 2.42, "B2GP-PLYP-D3(BJ)": 2.53, "CCSD(T)": 2.5}, "agreement": "They agree on its sign, and span 0.13 eV (5% of ωB97M-V's).", "of_which_eV": {"zero-point": -0.23, "spin–orbit": 0.0}}, {"ion pair": "e⁻ + PMe2Ph → PMe2⁺ + Ph⁻ + e⁻", "eV": {"ωB97M-V": 10.26, "PBE0-D3(BJ)": 10.52, "r²SCAN-D4": 10.46, "B2GP-PLYP-D3(BJ)": 10.45, "CCSD(T)": 10.45}, "agreement": "They agree on its sign, and span 0.26 eV (3% of ωB97M-V's).", "of_which_eV": {"zero-point": -0.28, "spin–orbit": 0.0}}]}], "notes": ["In ωB97M-V the lowest dissociative ionisation here is e⁻ + PMe2Ph → PMePh⁺ + CH3 + 2 e⁻, at 10.11 eV. It's the lowest in the other methods too.", "In ωB97M-V the lowest dissociative attachment here is e⁻ + PMe2Ph → PMePh⁻ + CH3, at 1.77 eV. It's the lowest in the other methods too."]}, "structures": [{"species": "PMe2Ph", "spin": "singlet", "in_ωB97X-D3(BJ)": {"parts": [{"part": "P", "count": 1, "Hirshfeld_charge_e": 0.11}, {"part": "Me", "count": 2, "distances_Å": {"P–C": 1.842}, "Hirshfeld_charge_e": -0.02}, {"part": "Ph", "count": 1, "distances_Å": {"P–C": 1.833}, "Hirshfeld_charge_e": -0.07}], "angles_degrees": {"C–P–C": [99, 102]}, "zero_point_energy_eV": 4.586, "atoms_Å": "P 0.000 0.000 0.000; C 0.505 -0.683 1.635; H 1.146 0.048 2.151; H -0.364 -0.918 2.268; H 1.092 -1.600 1.483; C -1.136 1.323 0.570; H -0.528 2.115 1.032; H -1.872 0.969 1.308; H -1.664 1.768 -0.287; C -2.554 -1.189 -0.546; C -3.363 -2.245 -0.975; C -2.791 -3.451 -1.380; C -1.400 -3.594 -1.362; C -0.596 -2.535 -0.946; C -1.160 -1.321 -0.521; H -3.026 -0.256 -0.231; H -4.449 -2.123 -0.991; H -3.425 -4.277 -1.714; H -0.941 -4.533 -1.684; H 0.494 -2.648 -0.956"}}, {"species": "PMe2Ph⁺", "spin": "doublet", "⟨S²⟩_in_ωB97M-V": 0.76, "starts_relaxed": {"by the learned potential": 22, "by DFT": 2}, "in_ωB97X-D3(BJ)": {"parts": [{"part": "P", "count": 1, "Hirshfeld_charge_e": 0.42, "Hirshfeld_spin": 0.61}, {"part": "Me", "count": 2, "distances_Å": {"P–C": 1.795}, "Hirshfeld_charge_e": 0.15, "Hirshfeld_spin": 0.08}, {"part": "Ph", "count": 1, "distances_Å": {"P–C": 1.75}, "Hirshfeld_charge_e": 0.28, "Hirshfeld_spin": 0.23}], "angles_degrees": {"C–P–C": [112, 114]}, "zero_point_energy_eV": 4.581, "atoms_Å": "P 0.000 0.000 0.000; C 1.284 -0.531 1.137; H 1.866 0.349 1.446; H 0.824 -1.000 2.022; H 1.959 -1.247 0.648; C -0.947 1.371 0.668; H -0.248 2.151 1.002; H -1.549 1.024 1.523; H -1.607 1.795 -0.101; C -2.299 -1.047 -1.074; C -3.066 -2.086 -1.585; C -2.538 -3.381 -1.651; C -1.236 -3.645 -1.205; C -0.457 -2.617 -0.691; C -0.991 -1.310 -0.604; H -2.717 -0.039 -1.031; H -4.082 -1.889 -1.938; H -3.145 -4.193 -2.058; H -0.832 -4.658 -1.262; H 0.559 -2.830 -0.351"}}], "run_times": ["ωB97X-D3(BJ) relaxations of a neutral species, with its vibrations, and its single points in four functionals and with spin–orbit coupling, and its ions at that structure, its Hartree–Fock orbitals and its dipole in small fields, in PySCF, 2 runs (16 to 20 atoms): 456 to 491 s each on 8 vCPUs (AMD EPYC).", "CCSD(T) in a quadruple-zeta basis, in PySCF, 3 runs (20 atoms): 883 to 6,520 s each on 32 vCPUs (AMD EPYC, Intel Xeon).", "search over the ions' shapes, conformers and spins, with the learned potential OrbMol-v2, 5 runs (4 to 20 atoms): 24 to 75 s each on 4 vCPUs (AMD EPYC).", "ωB97X-D3(BJ) relaxations of a cation, with its vibrations, and its single points in four functionals and with spin–orbit coupling, in PySCF, 2 runs (16 to 20 atoms): 293 to 824 s each on 8 vCPUs (AMD EPYC, Intel Xeon).", "ωB97X-D3(BJ) relaxations of an anion, in PySCF (20 atoms): 273 s on 8 vCPUs (AMD EPYC).", "search over shapes, conformers and spins, with the learned potential OrbMol-v2 (16 atoms): 43 s on 4 vCPUs (AMD EPYC).", "CCSD(T) in a quadruple-zeta basis, in PySCF, 6 runs (16 atoms): 361 to 3,662 s each on 16 vCPUs (AMD EPYC, Intel Xeon).", "ωB97X-D3(BJ) relaxations of an anion, with its vibrations, and its single points in four functionals and with spin–orbit coupling, in PySCF (16 atoms): 546 s on 8 vCPUs (AMD EPYC).", "ωB97X-D3(BJ) relaxations of a neutral species, with its vibrations, and its single points in four functionals and with spin–orbit coupling, and its ions at that structure, its Hartree–Fock orbitals and its dipole in small fields, in PySCF, 3 runs (4 to 11 atoms): 35 to 1,164 s each on 4 vCPUs (AMD EPYC).", "CCSD(T) in a quadruple-zeta basis, in PySCF, 6 runs (4 to 9 atoms): 9 to 168 s each on 4 vCPUs (AMD EPYC).", "ωB97X-D3(BJ) relaxations of a cation, with its vibrations, and its single points in four functionals and with spin–orbit coupling, in PySCF, 3 runs (4 to 11 atoms): 17 to 620 s each on 4 vCPUs (AMD EPYC).", "ωB97X-D3(BJ) relaxations of an anion, with its vibrations, and its single points in four functionals and with spin–orbit coupling, in PySCF, 3 runs (4 to 11 atoms): 29 to 691 s each on 4 vCPUs (AMD EPYC, Intel Xeon).", "CCSD(T) in a quadruple-zeta basis, in PySCF, 6 runs (11 atoms): 66 to 572 s each on 8 vCPUs (AMD EPYC)."]}